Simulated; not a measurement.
{"material": "amorphous Ge₂₇As₁₈Se₅₅", "family": "infrared chalcogenide glasses", "design": {"base": "Se", "second": "Ge", "second_percent": 27, "third": "As", "third_percent": 18, "fourth": null, "fourth_percent": 0}, "nominal_atomic_percent": {"As": 18.0, "Ge": 27.0, "Se": 55.0}, "method": "One cell of this glass, which learned potentials quenched from the melt and DFT then relaxed. One cell's values scatter about the glass's. The melts were cooled under a load, which was chosen to bring six trial glasses near their measured densities. So fast a quench leaves more disorder than a real glass has, and the composition may really crystallise or unmix. VASP then calculated the cells in r²SCAN+rVV10 at one k-point, without spin. A cell counts as relaxed if no force is over 0.15 eV/Å. A learned potential proposes how the ions follow a strain or a field, and directions in which it slides are pinned. That can leave one cell's modulus a fifth too high. The moduli are Voigt's averages, an upper bound. Neighbours are counted within 0.4 Å of the sum of their covalent radii but not across four-membered rings, and their means are over the atoms. The mean bond length averages each kind of bond's median. The formation energy is from the elements' crystals and molecules, whose runs had their own cutoff and k-meshes, with no correction. The electrons' responses are plain r²SCAN's. The spectrum is of independent electrons on a finer mesh, with the empty bands raised by HSE06's shift. Tauc's line is fitted where α is 100,000 to 400,000 per cm. The index is at 1550 nm, from that spectrum alone. The index leaves out the defects' absorption, below the Tauc gap or under 0.25 eV in r²SCAN. A nearly gapless cell's index can be a fifth from the others'.", "check_against_measurements": {"summary": "Against measurements on chalcogenide films and glasses, this method's mean error, and its root-mean-square error in a change, were: density 3% low and 4% (32 cases, and 1 with no value); Young's modulus 14% low and 20% (32 cases); index 7% high and 11% (18 cases); dielectric constant κ 4% high and 24% (8 cases, and 2 with no value); Tauc gap 22% low and 29% (27 cases). Over amorphous materials of all sorts, they were 1% high and 2% for 50 bond lengths, and 1% high and 13% for 53 coordination numbers. Between like materials the Tauc gap did no better than predicting no change. There were too few cases to judge dielectric constant κ. No formation energy or thermal conductivity was compared.", "properties": {"density": {"bar": "met", "least_change_taken_as_resolved": "10%"}, "Young's modulus": {"bar": "missed, with an error in a change of 20%, against a bar of 13% and 44% for predicting no change", "least_change_taken_as_resolved": "22%"}, "refractive index": {"bar": "missed, with an error in a change of 11%, against a bar of 3.5% and 22% for predicting no change", "least_change_taken_as_resolved": "13%"}, "mean bond length": {"bar": "missed, with an error in a change of 2.7% among films, against a bar of 2% and 22% for predicting no change", "least_change_taken_as_resolved": "4%"}, "mean coordination number": {"bar": "missed, with an error in a change of 13% (15% among films), against a bar of 10% and 69% for predicting no change", "least_change_taken_as_resolved": "17%"}}, "failed": {"Tauc gap, between like materials": "an error in a change of 29%, against a bar of 9% and 24% for predicting no change"}}, "atoms_in_the_cell": {"As": 18, "Ge": 27, "Se": 55}, "density_g_per_cm3": 4.478, "youngs_modulus_gpa": 22.725, "mean_coordination": 2.72, "mean_bond_length_angstrom": 2.419, "formation_energy_ev_per_atom": -0.123, "static_dielectric_constant": 13.184, "refractive_index": 2.908, "tauc_gap_ev": 1.266, "bulk_modulus_gpa": 16.846, "shear_modulus_gpa": 8.91, "electronic_dielectric_constant": 9.047, "hse06_gap_between_levels_at_gamma_ev": 0.786, "failures": [], "structure_from_the_learned_potential": {"cubic_cell_side_angstrom": 14.146, "positions_angstrom": {"As": [[10.89, 0.5, 5.129], [12.911, 4.781, 8.303], [2.411, 11.273, 7.716], [1.621, 2.442, 10.848], [6.233, 8.864, 2.495], [2.196, 5.494, 10.235], [3.198, 6.061, 0.551], [11.799, 2.7, 4.413], [3.935, 11.644, 11.138], [4.277, 12.827, 1.369], [6.497, 12.76, 2.578], [13.353, 10.257, 14.107], [2.175, 8.469, 2.988], [8.485, 13.839, 14.117], [11.792, 11.81, 12.935], [2.232, 5.329, 6.517], [0.013, 1.964, 4.333], [13.78, 8.944, 12.033]], "Ge": [[7.571, 6.692, 4.404], [4.709, 1.006, 0.514], [5.232, 14.045, 4.289], [7.122, 10.369, 12.099], [13.485, 12.294, 8.361], [12.121, 7.906, 8.968], [4.759, 8.41, 10.128], [12.359, 3.143, 1.762], [0.514, 10.55, 5.146], [5.796, 4.047, 2.587], [8.17, 7.731, 9.973], [1.19, 3.07, 6.206], [1.296, 0.028, 11.118], [3.374, 2.793, 12.525], [12.777, 2.023, 13.654], [13.137, 13.684, 13.902], [11.48, 4.372, 6.284], [8.629, 4.479, 11.55], [4.611, 2.076, 5.301], [9.826, 11.807, 0.33], [11.219, 13.672, 2.842], [13.144, 6.911, 1.026], [11.416, 9.714, 7.239], [8.93, 2.734, 8.898], [9.236, 7.261, 6.229], [7.381, 0.665, 6.67], [10.479, 2.091, 12.649]], "Se": [[3.13, 8.463, 0.753], [8.315, 10.089, 10.053], [3.881, 3.926, 3.988], [8.569, 0.688, 4.574], [0.535, 6.72, 2.889], [5.765, 13.071, 6.463], [10.66, 3.45, 10.486], [11.427, 5.29, 1.201], [5.55, 5.734, 0.895], [11.816, 8.849, 1.133], [0.33, 6.4, 7.442], [1.062, 10.607, 2.823], [2.789, 1.364, 6.651], [13.498, 13.607, 2.137], [6.084, 12.507, 11.93], [9.469, 0.06, 11.927], [7.83, 4.424, 3.739], [8.383, 9.915, 14.053], [5.371, 7.58, 4.395], [9.821, 6.685, 8.616], [7.035, 3.677, 10.004], [2.478, 7.888, 10.127], [6.116, 10.811, 3.928], [5.384, 1.535, 12.413], [11.577, 9.036, 11.077], [8.519, 8.057, 2.729], [8.746, 3.442, 13.641], [4.716, 10.571, 9.06], [0.425, 3.534, 2.584], [6.171, 6.982, 8.917], [5.414, 8.726, 12.385], [6.454, 1.873, 1.898], [1.242, 13.038, 13.199], [2.357, 9.42, 6.203], [0.515, 12.759, 6.229], [0.034, 6.802, 13.014], [3.093, 13.611, 3.318], [9.178, 9.606, 6.332], [12.494, 9.706, 5.071], [6.197, 2.717, 6.945], [11.206, 11.971, 8.016], [8.688, 6.758, 12.087], [3.862, 5.165, 12.046], [3.579, 4.68, 8.448], [0.658, 10.516, 9.208], [9.209, 3.751, 6.768], [8.71, 0.383, 8.615], [10.155, 11.566, 2.677], [13.953, 2.638, 8.089], [10.031, 1.031, 1.318], [13.34, 14.005, 9.988], [2.786, 2.411, 0.64], [3.252, 13.574, 9.877], [14.007, 3.43, 12.103], [11.19, 6.453, 5.127]]}}, "structure_relaxed_by_dft": {"cubic_cell_side_angstrom": 14.158, "positions_angstrom": {"As": [[10.906, 0.482, 5.113], [13.017, 4.72, 8.365], [2.48, 11.486, 7.843], [1.688, 2.464, 10.809], [6.338, 8.763, 2.397], [2.315, 5.375, 10.006], [3.27, 5.932, 1.218], [11.713, 2.783, 4.487], [3.924, 11.695, 11.202], [4.252, 12.909, 1.228], [6.459, 12.683, 2.412], [13.392, 10.348, 14.115], [1.999, 8.449, 3.332], [8.456, 13.794, 14.052], [11.809, 11.837, 12.885], [2.164, 5.326, 6.23], [14.037, 1.971, 4.237], [13.811, 8.965, 12.086]], "Ge": [[7.679, 6.632, 4.409], [4.756, 1.094, 0.473], [5.277, 14.079, 4.143], [7.042, 10.317, 12.19], [13.481, 12.319, 8.59], [12.098, 7.791, 9.119], [4.676, 8.418, 10.109], [12.109, 3.229, 1.725], [0.517, 10.66, 5.34], [5.968, 4.099, 2.511], [8.104, 7.716, 10.017], [1.17, 3.042, 6.027], [1.297, 0.101, 11.165], [3.484, 2.87, 12.421], [12.851, 2.126, 13.655], [13.106, 13.781, 13.823], [11.471, 4.329, 6.437], [8.568, 4.435, 11.537], [4.693, 2.181, 5.092], [9.837, 11.79, 0.264], [11.212, 13.714, 2.771], [13.176, 6.99, 1.059], [11.429, 9.659, 7.431], [8.88, 2.688, 8.89], [9.251, 7.229, 6.288], [7.344, 0.633, 6.638], [10.536, 2.041, 12.606]], "Se": [[3.255, 8.359, 1.298], [8.234, 10.078, 10.135], [3.908, 4.049, 3.758], [8.579, 0.68, 4.565], [0.35, 6.712, 3.036], [5.751, 13.06, 6.362], [10.621, 3.436, 10.448], [11.412, 5.419, 0.982], [5.567, 5.603, 0.697], [11.874, 8.958, 1.17], [0.269, 6.346, 7.246], [0.985, 10.628, 3.008], [2.824, 1.341, 6.341], [13.481, 13.607, 2.06], [6.077, 12.491, 12.069], [9.509, 14.158, 11.876], [7.945, 4.341, 3.868], [8.422, 9.841, 14.062], [5.481, 7.488, 4.298], [9.784, 6.642, 8.689], [6.983, 3.666, 9.951], [2.438, 7.813, 9.888], [6.028, 10.74, 3.761], [5.49, 1.589, 12.401], [11.535, 8.728, 11.302], [8.68, 7.987, 2.768], [8.762, 3.376, 13.609], [4.694, 10.649, 9.099], [0.258, 3.495, 2.434], [6.13, 7.033, 8.882], [5.26, 8.727, 12.405], [6.522, 1.846, 1.918], [1.236, 13.116, 13.222], [2.437, 9.614, 6.337], [0.432, 12.863, 6.457], [0.361, 7.008, 13.234], [3.097, 13.687, 3.214], [9.23, 9.591, 6.434], [12.543, 9.732, 5.279], [6.173, 2.683, 6.933], [11.216, 11.884, 8.33], [8.521, 6.708, 12.135], [3.945, 5.163, 11.779], [3.625, 4.73, 8.094], [0.789, 10.679, 9.446], [9.156, 3.755, 6.786], [8.624, 0.329, 8.611], [10.116, 11.617, 2.635], [14.057, 2.59, 8.004], [10.028, 1.008, 1.214], [13.296, 14.12, 10.108], [2.842, 2.511, 0.524], [3.307, 13.689, 9.998], [14.143, 3.501, 12.116], [11.288, 6.454, 5.299]]}}, "run_times": ["melt and quench on a learned NEP in LAMMPS, and an anneal on PET-MAD-S 1.6, 6 runs (100 atoms): 1,079 to 1,319 s each on 4 vCPUs (AMD EPYC).", "r²SCAN+rVV10 relaxation in VASP, 6 runs (100 atoms): 514 to 2,154 s each on 16 vCPUs (AMD EPYC, Intel Xeon).", "r²SCAN response to a field in VASP, with no result: 119 s on 16 vCPUs (AMD EPYC).", "r²SCAN+rVV10 elastic constants in VASP, 6 runs (100 atoms): 656 to 2,423 s each on 16 vCPUs (AMD EPYC, Intel Xeon).", "HSE06 levels in VASP, 4 runs (100 atoms): 144 to 305 s each on 16 vCPUs (AMD EPYC).", "r²SCAN optical spectrum in VASP, 4 runs (100 atoms): 413 to 837 s each on 16 vCPUs (AMD EPYC, Intel Xeon).", "r²SCAN response to a field in VASP, 3 runs (100 atoms): 1,505 to 3,129 s each on 16 vCPUs (AMD EPYC, Intel Xeon).", "r²SCAN+rVV10 force constants in VASP, 3 runs (100 atoms): 502 to 707 s each on 16 vCPUs (AMD EPYC, Intel Xeon)."]}